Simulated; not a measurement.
{"formula": "InAl2As3", "space_group": "Cc", "property": "lattice thermal conductivity", "of": {"temperature_K": 300}, "method": {"name": "the phonons' Boltzmann equation with three-phonon, four-phonon and isotope scattering, and wave-like tunnelling between branches, on forces from r²SCAN+rVV10", "program": "The DFT code, phono3py 4.13 and FourPhonon 1.3, with our own scripts for the force constants", "known_error": "In our test of r²SCAN near 300 K on 44 crystals that are bonded in three dimensions, it lay typically 13% above single crystals' measured values and 50% above polycrystals', and one in ten was off by a factor of 2."}, "notes": ["In and Al are ordered here on sites with like surroundings, over which a real sample may mix them at random. The conductivity is the ordered model's. Scattering by disorder is left out, so the disordered alloy's may be several times lower, above all where it mixes unlike masses.", "The conductivity is a mean over directions, for the perfect lattice as it is at 0 K, whether or not that survives to this temperature.", "The force constants were fitted to the forces in 142 randomly displaced supercells, with Born charges found by perturbation theory with r²SCAN.", "The strongest bonds set the cubic forces' share, which says little of a loosely held atom.", "The carriers' medians are weighted by the heat that each mode carries, and that of the free path needn't be the product of the other two. These medians follow whichever modes still carry the heat, so more scattering can raise them.", "Branches are counted from the lowest at each wavevector.", "The phonons' mesh has 810 wavevectors, and a listed mode's share of the heat is that of all its equivalent wavevectors together. The modes nearest Γ also stand for the longer waves that the mesh misses, so their shares, and those of the lowest frequencies, depend on the mesh.", "The grains' walls are taken to scatter every phonon. The values by axis within one grain have the bulk crystal's tunnelling.", "An element's sites are numbered in the order in which the structure lists them.", "Wavevectors q are in the reciprocal axes of the conventional cell.", "The remaining notes are on the crystal's structure and ground state.", "The gap in r²SCAN+rVV10 is typically 20 to 30% too narrow, by our tests."], "structure": {"cell": {"a": 7.094, "b": 12.304, "c": 7.09, "beta": 109.35}, "sites": [["In", "4a", 0, 0.0862, 0], ["Al", "4a", 0.0007, 0.2534, 0.5007], ["Al", "4a", 0.0006, 0.4172, 1], ["As", "4a", 0.1075, 0.4178, 0.3675], ["As", "4a", 0.1329, 0.2605, 0.8693], ["As", "4a", 0.1367, 0.0926, 0.3901]], "relaxed_in": "r²SCAN+rVV10", "starting_structure": "a calculated one from the Alexandria database"}, "values": {"conductivity_W_per_m_K": 21, "conductivity_by_axis_W_per_m_K": {"a": 22, "b": 19, "c": 20}, "principal_conductivities_W_per_m_K": [19, 20, 23], "isotopically_pure_conductivity_W_per_m_K": 21, "conductivity_in_100_nm_grains_W_per_m_K": 6.7, "conductivity_by_axis_within_one_100_nm_grain_W_per_m_K": {"a": 7.0, "b": 5.7, "c": 6.9}, "frequency_below_which_heat_is_carried_in_100_nm_grains_cm-1": {"50%": 65, "90%": 163}, "percent_of_heat_by_the_lowest_three_branches_in_100_nm_grains": 46, "lattice_thermal_diffusivity_mm2_per_s": 13, "isochoric_heat_capacity_MJ_per_m3_K": 1.54, "heat_carriers": {"median_free_path_nm": 360, "median_speed_km_per_s": 2.6, "median_lifetime_ps": 130, "percent_of_heat_capacity_that_carries_half_the_heat": 0.67}, "frequency_below_which_heat_is_carried_cm-1": {"50%": 41, "90%": 105}, "percent_of_heat_by_frequency_cm-1": {"0 to 40": 48, "40 to 60": 28, "60 to 80": 9, "80 to 100": 4, "100 to 120": 3, "120 to 140": 2, "140 to 160": 2, "over 160": 4}, "percent_of_heat_by_branch": {"1": 29, "2": 27, "3": 22, "4": 3, "5": 2, "6": 2, "7 to 36": 15}, "modes_that_carry_the_most_heat": [{"branch": 3, "at": "q = (0, 1/5, 0)", "equivalent_wavevectors": 2, "frequency_cm-1": 29, "speed_km_per_s": 5.2, "lifetime_ps": 280, "percent_of_heat": 2.4}, {"branch": 3, "at": "q = (1/9, 1/5, 0)", "equivalent_wavevectors": 4, "frequency_cm-1": 39, "speed_km_per_s": 4.9, "lifetime_ps": 180, "percent_of_heat": 2.4}, {"branch": 3, "at": "q = (0, 1/5, 1/9)", "equivalent_wavevectors": 4, "frequency_cm-1": 39, "speed_km_per_s": 4.8, "lifetime_ps": 180, "percent_of_heat": 2.2}, {"branch": 1, "at": "q = (1/9, 1/5, 0)", "equivalent_wavevectors": 4, "frequency_cm-1": 21, "speed_km_per_s": 3.1, "lifetime_ps": 400, "percent_of_heat": 2.0}, {"branch": 3, "at": "q = (1/9, 1/5, −1/9)", "equivalent_wavevectors": 4, "frequency_cm-1": 45, "speed_km_per_s": 5.0, "lifetime_ps": 150, "percent_of_heat": 2.0}, {"branch": 3, "at": "q = (0, 0, 1/9)", "equivalent_wavevectors": 2, "frequency_cm-1": 31, "speed_km_per_s": 5.4, "lifetime_ps": 210, "percent_of_heat": 1.9}, {"branch": 1, "at": "q = (0, 1/5, 1/9)", "equivalent_wavevectors": 4, "frequency_cm-1": 20, "speed_km_per_s": 3.0, "lifetime_ps": 370, "percent_of_heat": 1.8}, {"branch": 3, "at": "q = (1/9, 0, 0)", "equivalent_wavevectors": 2, "frequency_cm-1": 31, "speed_km_per_s": 5.5, "lifetime_ps": 180, "percent_of_heat": 1.6}], "heat_capacity_weighted_anharmonic_linewidth_percent_of_frequency": 0.37, "cubic_forces_at_classical_thermal_displacements_percent_of_harmonic": 17, "four_phonon_percent_of_heat_carrying_phonons_scattering": 11, "tunnelling_percent_of_conductivity": 0}, "ground_state": {"method": "r²SCAN+rVV10", "program": "dft", "energy_above_hull_meV_per_atom": 3, "magnetic_order": "none"}, "notes_on_the_results": {"notes": ["The direction of the lowest principal value lies along b.", "The conductivity would be 14% higher without four-phonon scattering, and 1% lower in the relaxation-time approximation.", "Our own correction for the longest sound waves, which phono3py's mesh samples poorly, gives 14% of the conductivity.", "By the fitted force constants, the lowest optical mode at Γ is 57 cm⁻¹, moving the atoms mostly along a, with 51% of its kinetic energy on In and 43% on As (24% on As1); and the lowest mode of the waves that double the cell, at q = (0, 0, 1/2), is 48 cm⁻¹, with 48% of its kinetic energy on As (19% on As3 and 16% on As2) and 43% on In.", "A separate calculation of its harmonic spectrum, by frozen waves, found no imaginary mode at its own wavevectors."]}, "run_times": {"this_property": ["Drawing of randomly displaced supercells: 1 s on 4 vCPUs (AMD EPYC).", "r²SCAN+rVV10 single point, 146 runs: from 8 s (36 atoms, 6 k-points) to 39 s (60 atoms, 12 k-points) on 16 vCPUs (AMD EPYC), summing to 46 min.", "r²SCAN DFPT permittivity and Born charges with their ground state (12 atoms, 60 k-points, 6×6×6 k-mesh for the density and further k-points of its own for the field's response): 7 s on one H100 GPU.", "phono3py and FourPhonon, phonon Boltzmann transport with three-phonon scattering and randomly sampled four-phonon processes, after a fit of force constants to given forces (12 atoms, 810 three-phonon q-points): 8.7 min on 16 vCPUs (Intel Xeon).", "Together these used 15 vCPU-hours and 7 s of an H100."]}}